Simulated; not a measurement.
{"material": "A free film of non-polar orthorhombic (Pbcn) ZrO2 with (101) faces, 12 layers of cations thick, at its crystal's own lattice, bare", "series": ["A free film of non-polar orthorhombic (Pbcn) ZrO2 with (101) faces, at its crystal's own lattice, bare. What changes is the thickness.", "A free film of ZrO2 with faces that come from the fluorite cube's {110}, 12 layers of cations thick, at its crystal's own lattice, bare. What changes is the phase and its face.", "A free film of a compound in the phase non-polar orthorhombic (Pbcn) with (101) faces, 12 layers of cations thick, at its crystal's own lattice, bare. What changes is the compound."], "method": "Plane-wave PAW DFT in VASP 6.6.1, with static nuclei and a 600 eV cutoff, on a neutral periodic film of Zr24O48 with 14 Å of vacuum and a dipole correction. It was cut from the crystal's r²SCAN+rVV10 structure (indexed on a cell of 5.029, 5.615 and 5.183 Å at 90.0°, 90.0° and 90.0°), with a face of 5.615 × 7.222 Å at 90.0°. Energies are on a 2×1 k-mesh that is shifted off Γ. Levels are on a 2×2 one with Γ, which can miss a band's edge, and so are HSE06's energies, as differences from r²SCAN+rVV10's. One-shot HSE06 is HSE06's energy and levels on r²SCAN+rVV10's orbitals, without self-consistency. There is no vibrational energy, substrate or electrode. The learned potential PET-MAD, with an electrostatic term of ours, relaxed 605 arrangements of a face on 2 cuts of the crystal, with the inside held, and then 51 whole films. It also relaxed 12 starts made from the forms that like films take at another thickness or strain, in a smaller cell or in a like compound. With steps from PET-MAD, r²SCAN+rVV10 relaxed 4 structures, and this is the lowest. The others ended +0.00, +0.00 and +0.00 eV from it. One that only DFT keeps may have little or no barrier against leaving its phase. No larger cell was searched, and no other phase unless this film or a like one fell into it. Every atom was free, with no symmetry. The other functionals' values are single points on that structure and on its crystal's. By our own marks, a film keeps its phase if at most a twentieth of its middle layers' bonds break, as few are new, and as vectors they lie within 0.35 Å of the crystal's on average. A bond that moves by over 1.2 Å counts as broken.", "known_errors": ["r²SCAN+rVV10's bare surface energies, as means over Wulff shapes, against 17 measured on oxides, nearly all by calorimetry on powders: 28% off on average (our mark is 25%), and 7 are too large in size; the changes between them are 79% off (mark 50%), and 37 of 49 go the right way. This missed our marks. The measurements disagree too: monoclinic ZrO2 has 3.45 J/m² by its heat of solution (Radha et al., 2009), and 1.93 by that of adsorbing water (Drazin and Castro, 2015).", "r²SCAN+rVV10's shifts of the outer atoms, against 18 from diffraction on TiO2, Al2O3, MgO and ZnO: 64% off on average (our mark is 40%), and 12 are too large in size; 16 of 18 have the right sign. This missed our marks.", "The crystals' ionisation energies in HSE06, one-shot or self-consistent, against 9 from photoemission on oxides and GaN: 7% off on average (our mark is 10%), and 3 are too large in size; the changes between them are 71% off (mark 50%), and 24 of 27 go the right way. This missed our marks.", "A search with twice the effort, from another seed, found a lower form, by over 0.02 J/m², in 0 of 40 bare films that keep their phase. The largest gain was 0.00 J/m², or 0% of their mean surface energy.", "The records give the forms so found, but a film with no such start may have missed as much.", "In PBEsol, Quantum ESPRESSO's energies for each area differ from VASP's by 1.1% on average, in 82 of our bare films.", "On average over the 319 of our bare ZrO2 films that had both, one-shot HSE06 differs from self-consistent HSE06 by 0.2% in the energy for each area, +0.05 eV (+0.6%) in the ionisation energy and +0.12 eV (+2.4%) in the gap."], "doubts": ["Some of these results are doubtful; see the notes after them."], "thickness_at_the_crystal's_density_nm": 2.17, "r²SCAN+rVV10_phase": "Of the 66 bonds that its middle has as cut, it has broken 6, and it has made 18 new. As vectors they lie 0.61 Å from the crystal's. The coordination there is 6.0. So it has left its phase, as it was cut. Of the compound's crystals that we calculated, each turned and strained to fit, the nearest to its middle is tetragonal (P4₂/nmc), with the atoms a root-mean-square 0.26 Å off, and the next is cubic P-43m (the rhombohedral R3m phase before any strain), at 0.34 Å. That is no close fit.", "energies": {"about": "The film's energy over that of its crystal, for the area of its two faces, so it's their mean.", "excess_energy_J_per_m2": {"r²SCAN+rVV10": 1.27, "r²SCAN": 1.071, "PBEsol": 0.897, "LDA": 1.097, "one-shot HSE06": 1.109, "spread_as_percent_of_the_main_value": 29}, "the_compound's_usual_phase": "monoclinic (P2₁/c)", "the_film's_energy_over_that_phase's_crystal_meV_per_cation": {"r²SCAN+rVV10": 410.3, "r²SCAN": 351.7, "PBEsol": 348.8, "LDA": 429.6, "one-shot HSE06": 342.4}, "its_own_crystal's_part_of_that_meV_per_cation": {"r²SCAN+rVV10": 142.5, "r²SCAN": 125.9, "PBEsol": 159.5, "LDA": 198.1, "one-shot HSE06": 108.6}}, "r²SCAN+rVV10_stress": {"about": "The film's stress beyond its crystal's, as the mean of its two faces. It's positive where a face would shrink, and x is along the cell's first axis.", "excess_stress_N_per_m": {"xx": 9.99, "yy": 12.63, "xy": -0.02}}, "levels_eV": {"the_top's_vacuum_over_the_bottom's": {"r²SCAN+rVV10": 0.0, "r²SCAN": 0.0, "PBEsol": 0.0, "LDA": 0.0}, "about_the_edges": "Against the vacuum beside each face. The film's own edges are its last filled and first empty levels, wherever in the film they lie.", "the_film's_own_edges": {"r²SCAN+rVV10": {"top": {"ionisation_energy": 6.64, "electron_affinity": 2.29}, "bottom": {"ionisation_energy": 6.64, "electron_affinity": 2.29}, "gap": 4.35}, "one-shot HSE06": {"top": {"ionisation_energy": 7.38, "electron_affinity": 1.83}, "bottom": {"ionisation_energy": 7.38, "electron_affinity": 1.83}, "gap": 5.55}}}, "r²SCAN+rVV10_structure": {"about": "Coordinations are Hoppe's effective ones, with their weighted bond lengths. An anion's charge is Bader's, with its hydrogens'. A face's anions are those down to 1.2 Å under its outer layer of cations.", "space_group_within_0.05_A": "P2_1/m", "its_cut_leaves_two_like_faces": true, "the_crystal": {"coordination": 5.7, "bond_A": 2.096, "bader_charge_e": 2.69, "anions": ["8 O on 3 cations at 2.11 Å, -1.34 e"]}, "layers_of_cations_from_the_top": {"coordination": [5.5, 6.3, 6.0, 6.1, 6.0, 6.0, 6.0, 6.0, 6.1, 6.0, 6.3, 5.5], "bond_A": [2.136, 2.155, 2.125, 2.135, 2.13, 2.131, 2.132, 2.13, 2.135, 2.126, 2.156, 2.136], "bader_charge_e": [2.63, 2.64, 2.66, 2.66, 2.66, 2.66, 2.66, 2.66, 2.66, 2.66, 2.64, 2.63]}, "spacings_between_them_A": [0.965, 2.586, 1.106, 2.49, 1.147, 2.473, 1.146, 2.49, 1.104, 2.587, 0.963], "their_changes_from_the_crystal's_percent": [-46.5, 43.3, -38.7, 38.0, -36.4, 37.0, -36.5, 38.0, -38.8, 43.4, -46.6], "each_face's_anions_and_any_foreign_ones_inside": {"top": ["4 O on 3 cations at 2.19 Å, -1.32 e"], "bottom": ["4 O on 3 cations at 2.19 Å, -1.32 e"]}, "cell_A": [[5.615, 0.0, 0.0], [0.0, 7.222, 0.0], [0.0, 0.0, 33.9]], "fractional_positions": {"O": "0.4213 0.2332 0.7941; 0.4213 0.7332 0.7941; 0.9749 0.7332 0.7926; 0.9749 0.2332 0.7926; 0.5039 0.9832 0.7436; 0.5039 0.4832 0.7436; 0.9706 0.9831 0.7377; 0.9706 0.4831 0.7377; 0.7482 0.2332 0.6894; 0.7482 0.7332 0.6894; 0.2133 0.2330 0.6840; 0.2133 0.7330 0.6840; 0.3199 0.9831 0.6362; 0.3199 0.4831 0.6362; 0.7847 0.4830 0.6316; 0.7847 0.9830 0.6316; 0.5674 0.7330 0.5821; 0.5674 0.2330 0.5821; 0.0340 0.2329 0.5774; 0.0340 0.7329 0.5774; 0.1404 0.4830 0.5294; 0.1404 0.9830 0.5294; 0.6072 0.9829 0.5248; 0.6072 0.4829 0.5248; 0.3898 0.2330 0.4752; 0.3898 0.7330 0.4752; 0.8565 0.7329 0.4706; 0.8565 0.2329 0.4706; 0.9627 0.9830 0.4226; 0.9627 0.4830 0.4226; 0.4291 0.4828 0.4179; 0.4291 0.9828 0.4179; 0.2115 0.7329 0.3684; 0.2115 0.2329 0.3684; 0.6760 0.2328 0.3638; 0.6760 0.7328 0.3638; 0.7820 0.9829 0.3160; 0.7820 0.4829 0.3160; 0.2468 0.4828 0.3107; 0.2468 0.9828 0.3107; 0.0239 0.2329 0.2623; 0.0239 0.7328 0.2623; 0.4903 0.7328 0.2565; 0.4903 0.2328 0.2565; 0.0183 0.4828 0.2075; 0.0183 0.9828 0.2075; 0.5720 0.9828 0.2059; 0.5720 0.4828 0.2059", "Zr": "0.2197 0.9832 0.7811; 0.2197 0.4832 0.7811; 0.7065 0.7332 0.7526; 0.7065 0.2332 0.7526; 0.0288 0.4830 0.6764; 0.0288 0.9830 0.6764; 0.5053 0.2331 0.6437; 0.5053 0.7331 0.6437; 0.8497 0.9829 0.5703; 0.8497 0.4829 0.5703; 0.3249 0.7330 0.5365; 0.3249 0.2330 0.5365; 0.6720 0.4829 0.4635; 0.6720 0.9829 0.4635; 0.1471 0.2330 0.4297; 0.1471 0.7330 0.4297; 0.4904 0.9828 0.3562; 0.4904 0.4828 0.3562; 0.9667 0.7329 0.3237; 0.9667 0.2329 0.3237; 0.2872 0.4828 0.2474; 0.2872 0.9828 0.2474; 0.7739 0.2328 0.2189; 0.7739 0.7328 0.2189"}}, "notes_on_the_results": {"doubts": ["ZrO2's free Pbcn crystal isn't quite a minimum in r²SCAN+rVV10. ", "This film has left the phase that it was cut from, so its values are those of what it became, and its energy for each area isn't that phase's surface energy. ", "A further search with PET-MAD did find a form that passes our marks. We set that aside, since its surface energy is well above like films'."]}, "run_times": ["a crystal's r²SCAN+rVV10 relaxation in VASP, with steps from PET-MAD, 10 runs (12 to 24 atoms): 274 to 1,537 s each on 16 vCPUs (AMD EPYC, Intel Xeon).", "a search of the faces with the learned potential PET-MAD, 3 runs (72 atoms): 246 to 625 s each on 16 vCPUs (AMD EPYC, Intel Xeon).", "a film's r²SCAN+rVV10 relaxation in VASP, with steps from PET-MAD, 17 runs (72 atoms): 710 to 2,330 s each on 16 vCPUs (AMD EPYC, Intel Xeon).", "relaxations with the learned potential PET-MAD (72 atoms): 142 s on 8 vCPUs (Intel Xeon).", "a film's single points in VASP, in r²SCAN+rVV10, r²SCAN, PBEsol and the LDA, with Bader's charges by critic2 (72 atoms): 1,463 s on 16 vCPUs (AMD EPYC).", "a film's one-shot HSE06 single point in VASP, after one in r²SCAN+rVV10 (72 atoms): 1,146 s on 32 vCPUs (Intel Xeon).", "a crystal's single points in VASP, in r²SCAN+rVV10, r²SCAN, PBEsol and the LDA, with Bader's charges by critic2 (12 atoms): 175 s on 8 vCPUs (Intel Xeon).", "a crystal's one-shot HSE06 single point in VASP, after one in r²SCAN+rVV10, 3 runs (12 atoms): 156 to 199 s each on 8 vCPUs (AMD EPYC, Intel Xeon).", "a crystal's single points in VASP, in r²SCAN+rVV10, r²SCAN, PBEsol and the LDA, with Bader's charges by critic2, 2 runs (12 atoms): 179 to 256 s each on 16 vCPUs (AMD EPYC).", "a crystal's r²SCAN+rVV10 relaxation in VASP, with steps from PET-MAD, 2 runs (12 atoms): 330 to 446 s each on 8 vCPUs (Intel Xeon)."]}